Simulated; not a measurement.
{"formula": "NaBaB5O9", "space_group": "P2_1/c", "property": "effective masses", "method": {"name": "r²SCAN without spin–orbit coupling or phonons, as the bare bands' conductivity masses, averaged over each edge's carriers at 300 K", "program": "The DFT code and BoltzTraP2 26.3.1", "known_error": "We have no test on bands as narrow as its holes', whose masses depend strongly on the functional, and whose real carriers often hop as small polarons, while in our tests the electrons' masses of 12 semiconductors were 8% off HSE06's."}, "notes": ["A carrier's mass is the harmonic mean over directions.", "The distance to the next band is the least at one k-point, among the states within 0.1 eV of the edge.", "A density-of-states mass gives the effective density of states at 300 K, and can lie under the conductivity mass where a band isn't parabolic.", "Values are capped at 50 mₑ. A heavier mass is only rough, and the interpolation's noise can make it far too light.", "The remaining notes are on the crystal's structure and ground state.", "The gap in r²SCAN is typically 20 to 30% too narrow, by our tests."], "structure": {"cell": {"a": 6.592, "b": 13.967, "c": 8.42, "beta": 105.07}, "sites": [["Na", "4e", 0.0417, 0.0812, 0.3578], ["Ba", "4e", 0.4151, 0.7154, 0.4431], ["B", "4e", 0.0354, 0.1507, 0.8467], ["B", "4e", 0.0707, 0.2486, 0.6072], ["B", "4e", 0.3092, 0.5554, 0.7543], ["B", "4e", 0.3169, 0.1128, 0.711], ["B", "4e", 0.3979, 0.5561, 0.1492], ["O", "4e", -0.0036, 0.1759, 0.0059], ["O", "4e", 0.0202, 0.7357, 0.7653], ["O", "4e", 0.1004, 0.5682, 0.722], ["O", "4e", 0.2265, 0.1885, 0.5856], ["O", "4e", 0.2518, 0.1258, 0.8597], ["O", "4e", 0.2594, 0.02, 0.6329], ["O", "4e", 0.3306, 0.6457, 0.1277], ["O", "4e", 0.3845, 0.036, 0.3001], ["O", "4e", 0.449, 0.6272, 0.7467]], "relaxed_in": "r²SCAN", "starting_structure": "a calculated one from the Materials Project"}, "values": {"electron_mass_mₑ": 0.73, "electron_masses_by_direction_mₑ": {"along c": 0.62, "along b": 0.65, "normal to the bc plane": 1.1}, "electron_density_of_states_mass_mₑ": 0.73, "effective_density_of_conduction_states_at_300_K_per_cm3": 1.6e+19, "conduction_bottom_at": "Γ", "distance_to_the_next_conduction_band_eV": 0.45, "hole_mass_mₑ": 33, "hole_masses_by_direction_mₑ": {"along b": 19, "at 17° from [101]": 48, "at 2° from [10−1]": "over 50"}, "hole_density_of_states_mass_mₑ": 21, "effective_density_of_valence_states_at_300_K_per_cm3": 2.5e+21, "valence_top_at": "Γ", "distance_to_the_next_valence_band_eV": 0.0}, "ground_state": {"method": "r²SCAN", "program": "dft", "energy_above_hull_meV_per_atom": 0, "magnetic_order": "none"}, "notes_on_the_results": {"notes": ["Holes, whose edge lies at Γ: 19.1 mₑ along b, 47.8 at 17° from [101] and 57 at 2° from [10−1], with a harmonic mean of 33.1. Their density-of-states mass, with all bands and valleys, is 21.3 mₑ. At the edge's own wavevector, the next band lies 0.04 eV lower. Among the states within 0.1 eV of the edge, that vertical distance falls to zero."]}, "run_times": {"this_property": ["r²SCAN single point with band energies, 7 runs (64 atoms, 12 k-points): from 9 s (bands at 1 k-point) to 3.0 min (bands at 320 k-points) on 16 vCPUs (AMD EPYC), summing to 11 min.", "BoltzTraP2, band interpolation and Boltzmann transport (64 atoms, 13 bands, 624 irreducible k-points): 24 s on 4 vCPUs (AMD EPYC).", "Together these used 3.1 vCPU-hours."]}}